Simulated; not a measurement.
{"formula": "VCoB", "space_group": "Cmcm", "property": "optical response and colour of a metal", "method": {"name": "r²SCAN", "program": "dft", "known_error": "In our tests on 21 metals, its reflectance near 633 nm missed the measured one by 4 percentage points in the median, but by 19 to 28 in copper, TiN and AuAl₂, and in an earlier test by 38 in VN."}, "notes": ["The spectrum is that of independent particles, without local fields or spin–orbit coupling. The free electrons' damping isn't calculated, but taken as 0.1 eV. The transitions between bands are smeared by 0.1 eV, and their lifetimes, which would smooth peaks and dips, are left out.", "A reflectance is a flat surface's at normal incidence, and the colour is that of its mirror reflection in daylight. They and ε are means over polarisations. The film is free-standing and has that mean ε, and the sunlight is AM1.5G. The sphere is far smaller than the wavelength, and a value for a range is a mean over photon energy.", "These are the figures of the magnetic order that is given, and can change much with that order. The plasma energy and colour can be far off if the moments are false.", "The lowest plasmon is taken as the first energy at which ε₁ rises through zero with an ε₂ under 2, or under 5 if that zero is sharp. The strongest peak of energy loss can lie far higher. Over 8 eV ε₁ often grazes zero, so the plasmon can be many eV wide, and another zero could have counted. Its energy hasn't been tested against measurement.", "The remaining notes are on the crystal's structure and ground state.", "r²SCAN puts the magnetic metals Cr, Fe and Co too low in energy beside many of their compounds, so one that has been made can seem unstable, most of all where that element is among its competing phases.", "r²SCAN can give a metal moments that are too large, or that the real one lacks, and can choose the wrong order."], "values": {"unscreened_plasma_energy_of_free_electrons_eV": 4.33, "least_unscreened_plasma_energy_over_polarisations_eV": 3.63, "polarisation_of_plasmon_and_onset": "along c", "lowest_plasmon_eV": 22.84, "interband_onset_eV": null, "reflectance_percent": {"450 nm": 53, "550 nm": 53, "633 nm": 54, "650 nm": 54}, "permittivity_at_633_nm": {"ε1": 3.8, "ε2": 23}, "interband_ε2": {"0.5 eV": 57, "0.75 eV": 43, "1 eV": 31, "1.25 eV": 27, "1.5 eV": 24, "2 eV": 23, "3 eV": 21, "5 eV": 9.5}, "colour_CIELAB": {"L*": 78, "a*": 0, "b*": 0, "C*": 0}, "sunlight_absorbed_by_an_opaque_piece_percent": 42, "daylight_through_a_10_nm_film_percent": 19, "width_of_hyperbolic_range_eV": 0.0, "absorption_of_a_small_sphere_in_water_um2_per_um3": {"400 to 700 nm": 11, "700 to 1350 nm": 5.1}, "mean_interband_ε2_from_800_to_2500_nm": 34}, "structure": {"cell": {"a": 3.005, "b": 13.211, "c": 2.923}, "sites": [["V", "4c", 0, 0.0897, 0.25], ["Co", "4c", 0, 0.2979, 0.25], ["B", "4c", 0, 0.4646, 0.25]], "relaxed_in": "r²SCAN", "starting_structure": "a calculated one from the Alexandria database"}, "ground_state": {"method": "r²SCAN", "program": "dft", "energy_above_hull_meV_per_atom": 75, "magnetic_order": "ferromagnetic"}, "notes_on_the_results": {"notes": ["The free electrons' plasma energy is 4.33 eV (4.6 along a, 3.6 along b and 4.7 along c). The plasmon is given for light polarised along c, where the crystal conducts best. That polarisation's ε₁ first rises through zero at 1.44 eV, but with an ε₂ of 23 that is too damped to count as a plasmon. The lowest zero that is sharp, or has little loss, is the plasmon at 22.84 eV.", "For light polarised along c, the ε₂ of the transitions between bands is already over 1 at 0.3 eV, the lowest energy that is looked at, so no onset is given. A clear window, in which it stays under 1 just above the plasmon, is looked for only where the plasmon lies under 5 eV.", "At 633 nm, depending on the polarisation, it reflects 53% along a, 56% along b and 52% along c, a contrast of 5 points by the unrounded values.", "The absorption of a small sphere of it in water has no strong, clear peak between 0.5 and 5 eV, but rises to 57 μm² per μm³ by 5 eV. The sphere's plasmon needs ε₁ near −3.5 and a small ε₂.", "From 0.81 eV to 1.44 eV, ε₁ is negative for one polarisation and positive for another, and that is the widest of several such stretches. But to count as hyperbolic it has to be larger in size than ε₂ in both, and no such range is 0.05 eV wide. Within that stretch it comes nearest at 1.16 eV, where ε is −5.4 + 28i along a, 7.7 + 32i along b and −6.8 + 28i along c."]}, "run_times": {"this_property": ["r²SCAN single point with independent-particle optics (6 atoms, 1,408 k-points, 352-point k-mesh for the optics, 78 bands, k·p interpolation between the k-points, spin-polarised): 4.0 min on 4 vCPUs (Intel Xeon)."]}}